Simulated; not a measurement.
{"material": "amorphous SiO₂/largely crystalline HfO₂ with an oxide layer of 75% Mg and 25% Ga", "family": "dipole layers between amorphous silica and largely crystalline hafnia", "design": {"dopant": "Ga", "codopant": "Mg", "share": 75}, "added_cations_1e14_per_cm2": {"Ga": 1.81, "Mg": 5.44}, "method": "Learned potentials made this structure. NEP89 quenched the two films, and PET-MAD relaxed them, and then, with every mass set to 25 u, melted the middle of the stack at 5000 K, held it at 3200 K for 4.5 ps, cooled it to 1400 K in 9 ps and then to 100 K, and relaxed it. r²SCAN at 500 eV (PAW, Γ point, dipole correction) then relaxed it for up to 12 steps, towards 0.12 eV/Å. Atoms tagged 0 stayed where the potentials put them, and those tagged 2 moved as one body. The undoped stacks' and crystalline oxides' values were calculated beforehand in the DFT code, with the same PAW files. A threshold shift is the vacuum step of a blank, which is the same stack with a layer of HfO₂, less this stack's.", "check_against_measurements": "This method missed its check: for six elements, differences between mean shifts were 0.32 V off, where 0.25 was allowed and predicting no change gives 0.44. That supports a large change's direction, and not its size. The other quantities are unchecked. No measured shift was compared for Ga.", "limits": "There is no silicon channel, gate metal or fixed charge, and the layer was put at the interface by hand. The potentials have no explicit long-range electrostatics. PET-MAD's energies favour large dipoles more than r²SCAN's do, so it probably exaggerates differences between layers. The slab's free faces can set its gap. The melt's height is fixed by an assumed volume for each oxide, which the added thickness mostly repeats.", "note": "This is one small glass. Its step scatters from glass to glass by 0.6 to 1.2 V, depending on the layer, so only the mean of many is a prediction. A state's shares are as the DFT code divides it among the atoms, and another division would give other shares.", "zero_of_the_shifts": "The blank only adds HfO₂ to HfO₂, which should shift nothing, yet its vacuum step lies 0.26 ± 0.05 V from that of the stack with no layer, for an unknown cause. So the zero of these shifts is unsure by about that much, and those from the blank were mostly more negative than the measured ones. This layer's mean shift is negative from the blank and positive from the stack with no layer, so the calculation doesn't show which way it moves a threshold.", "threshold_shift_of_all_cells_V": {"mean": -0.257, "standard_error": 0.077, "cells": 128, "mean_from_the_stack_with_no_layer": 0.007}, "r2SCAN": {"vacuum_step_hafnia_less_silica_eV": -2.137, "slab_gap_eV": 3.624, "highest_filled_state_shares": {"O": 0.95, "Si": 0.04, "Hf": 0.0, "Mg": 0.01, "Ga": 0.0}, "lowest_empty_state_shares": {"O": 0.4, "Si": 0.0, "Hf": 0.6, "Mg": 0.0, "Ga": 0.0}, "threshold_shift_V": 1.131, "largest_force_left_eV_per_angstrom": 0.064, "dopants": {"Ga": {"effective_coordination_number": 3.9, "oxygen_bond_angstrom": 1.836, "share_of_its_oxygens_on_Si": 0.5, "share_of_its_oxygens_on_Hf": 0.38}, "Mg": {"effective_coordination_number": 4.3, "oxygen_bond_angstrom": 2.028, "share_of_its_oxygens_on_Si": 0.38, "share_of_its_oxygens_on_Hf": 0.67}}, "Si_O_Si_bridges": 42, "oxygens_on_one_Si": 12, "O_O_bonds": 0}, "structure_from_the_learned_potentials": {"cell_angstrom": [10.5, 10.5, 28.0], "elements": "O Si O Si O O O O O O Si O Si O O O O Si O Si O O O Si O O Si O O O O Si Si Si O O Si O Si O O O O O O O Si Si Si O Si O Si Si O Si O O O O Si O Si Si O O O O O O Si O O Hf O O Hf Hf Hf Hf O Hf O O Hf O Hf Hf Hf Hf O Hf O O O Hf O O Hf Hf O O O O O O O O O O O Hf Hf O O O O O Hf O Hf Hf O Hf Hf O O O Hf O O O O O O O Hf O O O O O O O O Mg Mg Ga Mg O O O O O Ga Mg O Mg Mg O O", "tags": "01110011101001001010010001100110000011100011000111010000011110111111101121121222211212222111122112211222212212121121222121121112222112111112121111111111111111111", "positions_angstrom": [[3.092, 1.121, 7.636], [2.281, 8.324, 12.904], [5.905, 8.024, 11.599], [7.114, 9.067, 11.248], [2.183, 6.984, 5.845], [3.866, 6.94, 7.886], [1.778, 2.374, 9.468], [10.245, 6.266, 10.681], [2.018, 1.225, 12.293], [9.058, 6.115, 8.554], [2.916, 0.328, 11.293], [5.565, 9.463, 7.478], [1.804, 0.98, 8.602], [3.009, 4.181, 13.221], [3.583, 2.873, 5.822], [0.832, 9.074, 6.484], [9.712, 2.081, 9.99], [8.568, 6.41, 7.044], [2.22, 10.472, 9.83], [7.041, 9.083, 8.04], [3.903, 4.361, 8.119], [0.701, 8.443, 12.613], [1.005, 6.893, 8.157], [4.42, 4.039, 6.605], [9.868, 6.897, 6.155], [8.583, 8.833, 11.899], [5.96, 1.45, 11.494], [9.535, 0.22, 5.476], [8.294, 2.97, 8.105], [0.377, 4.375, 8.921], [4.345, 1.231, 11.1], [8.001, 0.454, 6.008], [0.483, 0.132, 6.21], [3.167, 1.306, 6.031], [6.786, 10.088, 5.27], [8.024, 4.979, 6.421], [3.784, 5.648, 13.232], [7.543, 6.222, 11.439], [8.994, 5.526, 11.468], [7.524, 7.674, 7.286], [7.779, 2.079, 5.83], [0.487, 0.898, 7.657], [7.207, 9.024, 9.626], [9.209, 7.999, 14.308], [7.997, 10.326, 7.538], [5.934, 3.531, 6.812], [3.774, 6.914, 6.241], [8.272, 2.833, 9.753], [5.896, 2.305, 14.487], [3.147, 9.37, 11.99], [7.532, 3.424, 6.754], [5.069, 5.556, 12.247], [3.947, 5.738, 8.992], [5.308, 9.598, 5.881], [4.627, 8.132, 5.53], [0.841, 7.464, 6.633], [4.285, 0.281, 5.464], [6.878, 2.154, 10.312], [6.593, 0.005, 11.771], [2.68, 8.699, 14.473], [0.45, 3.161, 10.001], [4.343, 5.45, 5.777], [0.055, 5.948, 9.113], [5.96, 6.434, 11.204], [8.588, 4.151, 10.659], [4.525, 1.484, 14.807], [5.44, 6.06, 9.712], [2.944, 5.432, 10.179], [0.891, 3.712, 11.427], [1.712, 0.873, 5.399], [9.705, 8.958, 13.099], [9.547, 5.447, 12.998], [3.702, 3.1, 20.723], [6.478, 8.202, 17.347], [4.255, 6.053, 14.711], [8.902, 8.346, 22.677], [9.522, 6.203, 15.038], [10.199, 3.095, 22.306], [2.288, 8.347, 21.205], [4.951, 3.095, 22.307], [6.423, 10.095, 20.915], [6.726, 1.463, 17.332], [10.419, 10.12, 16.967], [8.951, 6.594, 20.72], [9.124, 10.042, 18.575], [8.902, 1.348, 22.677], [10.199, 6.594, 22.305], [10.2, 10.094, 22.306], [7.536, 1.345, 21.202], [1.285, 4.912, 17.05], [2.507, 8.306, 19.106], [3.834, 3.003, 18.495], [8.101, 2.984, 17.103], [8.951, 10.094, 20.72], [3.653, 8.348, 22.681], [6.794, 4.758, 16.837], [7.877, 6.767, 16.843], [3.653, 4.852, 22.681], [2.287, 4.848, 21.206], [3.816, 6.724, 18.636], [0.817, 5.146, 15.093], [0.843, 4.846, 22.728], [3.653, 1.348, 22.68], [8.903, 4.847, 22.678], [1.174, 6.597, 20.917], [9.902, 10.466, 13.575], [8.953, 3.096, 20.719], [6.096, 8.344, 22.725], [5.764, 3.739, 15.261], [6.424, 3.095, 20.917], [10.494, 4.927, 18.708], [4.95, 10.094, 22.307], [1.141, 1.15, 17.196], [7.456, 10.03, 17.218], [6.095, 1.345, 22.728], [4.938, 8.789, 16.077], [1.174, 3.096, 20.918], [1.174, 10.097, 20.917], [7.537, 4.845, 21.202], [7.728, 1.34, 19.081], [2.286, 1.347, 21.206], [9.183, 6.638, 18.561], [8.251, 4.744, 15.364], [7.536, 8.346, 21.202], [3.73, 10.01, 18.647], [2.857, 4.867, 18.952], [2.53, 10.0, 17.066], [3.702, 10.097, 20.722], [4.95, 6.595, 22.306], [6.423, 6.595, 20.915], [3.702, 6.598, 20.721], [7.721, 8.237, 19.06], [4.868, 1.025, 17.992], [0.845, 8.346, 22.729], [1.845, 1.259, 15.187], [2.51, 1.382, 18.964], [9.376, 3.172, 18.647], [2.859, 3.422, 16.8], [10.224, 8.36, 18.865], [0.845, 1.345, 22.73], [5.679, 3.385, 17.954], [6.095, 4.844, 22.728], [5.04, 8.466, 18.774], [10.304, 2.718, 13.962], [7.164, 1.578, 15.221], [1.123, 8.398, 17.443], [3.448, 10.395, 15.284], [3.702, 7.522, 15.551], [0.67, 4.293, 13.251], [10.48, 6.671, 16.878], [6.065, 2.364, 12.845], [2.63, 6.812, 16.956], [5.42, 6.233, 17.492], [10.26, 1.317, 18.811], [0.704, 1.204, 13.638], [3.12, 2.89, 14.886], [7.879, 4.894, 18.896], [8.846, 2.833, 15.185], [2.818, 3.779, 11.165], [2.73, 6.785, 12.706], [0.264, 3.065, 17.011]]}, "structure_after_r2SCAN": {"cell_angstrom": [10.5, 10.5, 28.0], "elements": "O Si O Si O O O O O O Si O Si O O O O Si O Si O O O Si O O Si O O O O Si Si Si O O Si O Si O O O O O O O Si Si Si O Si O Si Si O Si O O O O Si O Si Si O O O O O O Si O O Hf O O Hf Hf Hf Hf O Hf O O Hf O Hf Hf Hf Hf O Hf O O O Hf O O Hf Hf O O O O O O O O O O O Hf Hf O O O O O Hf O Hf Hf O Hf Hf O O O Hf O O O O O O O Hf O O O O O O O O Mg Mg Ga Mg O O O O O Ga Mg O Mg Mg O O", "tags": "01110011101001001010010001100110000011100011000111010000011110111111101121121222211212222111122112211222212212121121222121121112222112111112121111111111111111111", "positions_angstrom": [[3.092, 1.121, 7.636], [2.223, 8.312, 12.724], [5.869, 8.008, 11.603], [7.056, 9.066, 11.229], [2.183, 6.984, 5.845], [3.866, 6.94, 7.886], [1.794, 2.374, 9.459], [10.261, 6.212, 10.642], [2.057, 1.259, 12.176], [9.058, 6.115, 8.554], [2.917, 0.309, 11.194], [5.565, 9.463, 7.478], [1.804, 0.98, 8.602], [2.979, 4.192, 13.092], [3.583, 2.873, 5.822], [0.832, 9.074, 6.484], [9.713, 2.054, 9.963], [8.568, 6.41, 7.044], [2.166, 10.425, 9.781], [7.041, 9.083, 8.04], [3.903, 4.361, 8.119], [0.665, 8.45, 12.358], [1.005, 6.893, 8.157], [4.42, 4.039, 6.605], [9.868, 6.897, 6.155], [8.542, 8.833, 11.804], [5.918, 1.415, 11.348], [9.535, 0.22, 5.476], [8.294, 2.97, 8.105], [0.36, 4.345, 8.843], [4.333, 1.174, 10.919], [8.001, 0.454, 6.008], [0.483, 0.132, 6.21], [3.167, 1.306, 6.031], [6.786, 10.088, 5.27], [8.024, 4.979, 6.421], [3.766, 5.645, 13.094], [7.548, 6.258, 11.299], [8.961, 5.509, 11.367], [7.524, 7.674, 7.286], [7.779, 2.079, 5.83], [0.487, 0.898, 7.657], [7.144, 9.026, 9.619], [9.269, 8.062, 14.176], [7.997, 10.326, 7.538], [5.934, 3.531, 6.812], [3.774, 6.914, 6.241], [8.267, 2.788, 9.722], [5.798, 2.294, 14.247], [3.156, 9.362, 11.896], [7.532, 3.424, 6.754], [5.092, 5.527, 12.174], [3.947, 5.738, 8.992], [5.308, 9.598, 5.881], [4.627, 8.132, 5.53], [0.841, 7.464, 6.633], [4.285, 0.281, 5.464], [6.877, 2.065, 10.19], [6.533, -0.003, 11.768], [2.504, 8.696, 14.308], [0.433, 3.147, 9.94], [4.343, 5.45, 5.777], [0.064, 5.922, 9.074], [5.958, 6.437, 11.146], [8.53, 4.104, 10.64], [4.449, 1.448, 14.569], [5.442, 6.064, 9.663], [2.934, 5.427, 10.167], [0.864, 3.72, 11.352], [1.712, 0.873, 5.399], [9.711, 8.991, 12.929], [9.473, 5.452, 12.9], [3.534, 3.141, 20.433], [6.345, 8.253, 17.068], [4.235, 6.078, 14.567], [8.734, 8.388, 22.387], [9.42, 6.239, 14.862], [10.031, 3.136, 22.016], [2.12, 8.389, 20.915], [4.783, 3.137, 22.017], [6.254, 10.137, 20.625], [6.565, 1.507, 17.037], [10.254, 10.184, 16.684], [8.783, 6.636, 20.43], [8.963, 10.098, 18.281], [8.734, 1.39, 22.387], [10.031, 6.636, 22.015], [10.032, 10.136, 22.016], [7.368, 1.387, 20.912], [1.176, 4.941, 16.869], [2.359, 8.347, 18.826], [3.709, 3.026, 18.233], [7.964, 3.002, 16.831], [8.783, 10.136, 20.43], [3.485, 8.39, 22.391], [6.655, 4.801, 16.594], [7.767, 6.84, 16.562], [3.484, 4.894, 22.391], [2.118, 4.89, 20.916], [3.691, 6.772, 18.367], [0.735, 5.208, 14.924], [0.675, 4.887, 22.438], [3.484, 1.39, 22.39], [8.734, 4.889, 22.388], [1.006, 6.639, 20.626], [9.906, 10.509, 13.352], [8.785, 3.137, 20.429], [5.928, 8.386, 22.435], [5.629, 3.695, 15.068], [6.256, 3.136, 20.627], [10.33, 4.965, 18.489], [4.782, 10.136, 22.016], [0.999, 1.189, 16.948], [7.302, 10.079, 16.935], [5.927, 1.387, 22.438], [4.79, 8.861, 15.831], [1.005, 3.137, 20.628], [1.006, 10.139, 20.627], [7.369, 4.887, 20.912], [7.554, 1.374, 18.795], [2.118, 1.388, 20.916], [9.039, 6.69, 18.298], [8.115, 4.784, 15.15], [7.368, 8.388, 20.912], [3.584, 10.046, 18.362], [2.692, 4.914, 18.681], [2.367, 10.025, 16.81], [3.534, 10.138, 20.432], [4.782, 6.636, 22.016], [6.255, 6.637, 20.625], [3.534, 6.64, 20.431], [7.56, 8.282, 18.78], [4.695, 1.079, 17.68], [0.676, 8.387, 22.439], [1.773, 1.316, 14.987], [2.356, 1.414, 18.695], [9.228, 3.207, 18.37], [2.751, 3.464, 16.56], [10.068, 8.427, 18.596], [0.676, 1.386, 22.44], [5.551, 3.429, 17.736], [5.927, 4.886, 22.438], [4.897, 8.517, 18.498], [10.232, 2.764, 13.782], [7.087, 1.582, 14.942], [0.971, 8.447, 17.163], [3.332, 10.399, 15.045], [3.588, 7.55, 15.325], [0.63, 4.348, 13.135], [10.379, 6.704, 16.69], [5.96, 2.426, 12.625], [2.515, 6.846, 16.711], [5.308, 6.288, 17.251], [10.104, 1.349, 18.559], [0.66, 1.279, 13.427], [3.087, 2.897, 14.69], [7.719, 4.943, 18.603], [8.706, 2.884, 14.904], [2.786, 3.717, 11.058], [2.714, 6.784, 12.564], [0.152, 3.11, 16.795]]}, "run_times": ["melt and quench of 2 cells with the learned potential PET-MAD, 64 runs (161 atoms): 2,047 to 5,762 s each on 4 vCPUs (AMD EPYC, Intel Xeon).", "r²SCAN relaxation, 128 runs (161 atoms): 95 to 1,109 s each on 16 vCPUs (AMD EPYC, Intel Xeon).", "HSE06 single point, 4 runs (161 atoms): 437 to 727 s each on 16 vCPUs (AMD EPYC, Intel Xeon)."]}